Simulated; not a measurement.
{"step": "Ru(CH3)(Cp)* → Ru(CH3)* + (Cp)*", "abbreviations": {"Cp": "cyclopentadienyl, C5H5"}, "face": "Ru(0001)", "about": "Part of a network of reactions for the thermal atomic layer deposition of Ru on itself. The slab was cut from the crystal at rev-vdW-DF2's lattice (a = 2.711, c = 4.276 Å), and is 6.4 Å thick, with its lowest 50% of atoms held. In rev-vdW-DF2's tests of this slab with Cl, CO and an adatom, a finer k-mesh than the energies' moved an energy of adsorption by up to 0.01 eV (0.5%), a wider cell (where the site was the same) by 0.01 eV (0.6%), and more held layers by 0.07 eV (3.3%), where the percentages are of those energies' mean size.", "method": "Plane-wave PAW DFT in our DFT code. rev-vdW-DF2 made the structures and vibrations, from starts that learned potentials proposed, and r²SCAN+rVV10, optB88-vdW and RPBE are single points on those structures. optB88-vdW is close kin to rev-vdW-DF2, so their agreement shows little, and RPBE has no dispersion, so it binds large fragments too weakly. A star marks what is adsorbed. Each fragment is alone in its cell on a clean face, where a film that grows is crowded and rough. Energies are electronic, with no zero-point energy unless they say so. The slab is Ru64, with its lowest 32 atoms held, in a cell of 1.02 nm² by 25 Å, with a dipole correction. Its k-mesh is 2×2 shifted for structures and 3×3 shifted for energies, which are extrapolated from a Gaussian smearing of 0.2 eV. Each energy had a search for lower electronic states. rev-vdW-DF2's also tested for a magnet, and the other methods have spin only where it found one. Wavenumbers are with the slab held still, so by the reduced mass the stretch of a bond to one of its atoms is too low, by up to about half where that atom is much the lighter. Reactants and products are each at their lowest found, and apart, from runs that aren't among those timed here. Atoms count as bonded within 1.22 times the sum of their covalent radii plus 0.1 Å, and hollows of different stacking aren't told apart.", "search": "The learned potential PET-MAD began 32 scans, and refined the lowest, which it also tried at 24 other places. Another learned potential climbed from 32 copies of the lowest tops. DFT tried 2 of the lowest paths, and a lower one may exist. Moves between sites and conformers are taken to be faster than the step. One calculator jumped between all these structures, which is the likely cause of any warning on its trajectory's energy.", "known_errors": ["Against 15 barriers of small molecules on Ru, Rh, Ir and NiAl, derived from measurements (three are those of functionals that match molecular beams, one of them RPBE), the mean absolute error was 0.41 eV (46% of the mean size) in rev-vdW-DF2, 0.50 (55%) in r²SCAN+rVV10, 0.35 (39%) in optB88-vdW and 0.16 (18%) in RPBE. On average rev-vdW-DF2 put the 7 from the gas 0.56 eV (77%) too low, the 5 splittings on the surface 0.29 eV (31%) too low and the 3 recombinations 0.28 eV (22%) too high. In rev-vdW-DF2, 29 differences between them of over 0.2 eV (0.87 on average) were 58% off, and 86% had the right sign. So rev-vdW-DF2 missed our pass mark (0.2 eV and 25%, with differences under 50% off and 85% right in sign). RPBE met it. Trends between faces are barely tested. No measured case had a halogen, a precursor or a large ligand, or was on Mo or a silicide.", "In all 26 whole reactions that were checked against tabulated enthalpies (of metal halides, carbonyls and RuO₄), all four methods put the way from the gaseous precursor to the film too far uphill, by a mean 1.6 to 1.9 eV a molecule (47% to 57% of the mean size). Their spread doesn't show this error, and how it's shared among the steps is unknown.", "A random 162 steps were searched again on PET-MAD alone, about three times as hard and from another seed. In rev-vdW-DF2 its top was over 0.1 eV lower (about 14% of a typical barrier) in 24, and that much higher in 11. Only 10 of the lower ones were converged saddles that lead to the products, and those were at most 0.5 eV lower.", "As a test of the program alone, VASP made r²SCAN+rVV10 single points on the same structures for 1099 steps of smaller fragments without spin. Its barriers differed from our DFT code's by a mean 0.004 eV (0.6% of their mean size), and by at most 0.03."], "outcome": "The top is a saddle that was converged on DFT's forces, with a negative curvature along its mode. DFT relaxations from its two sides gave the structures before and after it. Those could stop at 0.05 eV/Å, so either may be a shelf and no true minimum. It's the highest point of a path of several stages, not all of which DFT followed.", "top_above_the_reactants_eV": {"rev-vdW-DF2": 0.44, "r²SCAN+rVV10": 0.49, "optB88-vdW": 0.36, "RPBE": 0.37, "range": "0.13 eV, 31% of their mean size (0.13 eV without RPBE)"}, "reaction_energy_eV": {"rev-vdW-DF2": -0.43, "r²SCAN+rVV10": -0.43, "optB88-vdW": -0.48, "RPBE": -0.6, "range": "0.17 eV, 35% of their mean size (0.05 eV without RPBE)", "signs": "agree"}, "rates": {"about": "By transition-state theory, at kT/h over the highest in free energy of the top and the two sides, with no tunnelling, diffusion or count of equivalent paths. Where two fragments meet, a constant is per site, and is to be multiplied by both coverages. The adsorbate's atoms vibrate harmonically on a rigid slab, with imaginary modes and those under 50 cm⁻¹ raised to that, which understates the entropy of what is loosely bound.", "°C": [200, 300, 400], "forward": {"rev-vdW-DF2_zero_point_change_to_the_top_eV": 0.02, "rev-vdW-DF2_prefactor_over_the_top_at_300_°C_per_s": "1.1e+13", "log10_rate_constant_per_s": {"rev-vdW-DF2": [8.1, 9.0, 9.7], "r²SCAN+rVV10": [7.6, 8.6, 9.3], "optB88-vdW": [9.0, 9.7, 10.2], "RPBE": [8.9, 9.6, 10.2], "range": [1.4, 1.1, 0.9], "range_without_RPBE": [1.4, 1.1, 0.9]}}, "backward": {"rev-vdW-DF2_zero_point_change_to_the_top_eV": -0.01, "rev-vdW-DF2_prefactor_over_the_top_at_300_°C_per_s": "1.1e+12", "log10_rate_constant_per_s": {"rev-vdW-DF2": [3.0, 4.6, 5.7], "r²SCAN+rVV10": [2.4, 4.1, 5.3], "optB88-vdW": [3.3, 4.8, 5.9], "RPBE": [1.9, 3.7, 4.9], "range": [1.4, 1.1, 1.0], "range_without_RPBE": [0.9, 0.7, 0.6]}}}, "in_rev-vdW-DF2": {"apart": {"Ru(CH3)(Cp)*": "Ru to 4 Ru; C to 1 Ru (×5)", "Ru(CH3)*": "Ru to 3 Ru", "(Cp)*": "C to 1 Ru (×5)"}, "along_the_path": {"before": {"eV_against_the_top_on_the_structures_mesh": -0.46, "parting_Ru1–C14_Å": 2.14, "bonded": "Ru to 4 Ru; C to 1 Ru (×5)"}, "top": {"eV_against_the_top_on_the_structures_mesh": 0.0, "parting_Ru1–C14_Å": 3.33, "bonded": "Ru to 3 Ru; C to 1 Ru (×5)"}, "after": {"eV_against_the_top_on_the_structures_mesh": -0.17, "parting_Ru1–C14_Å": 3.47, "bonded": "Ru to 3 Ru; C to 1 Ru (×5)"}}, "at_the_top": {"bonds_to_the_slab_Å": {"Ru1–Ru(s)": [2.39, 2.4, 2.47], "C6–Ru(s)": [2.38], "C8–Ru(s)": [2.18], "C10–Ru(s)": [2.42], "C12–Ru(s)": [2.24], "C14–Ru(s)": [2.19]}, "own_bonds_Å": {"Ru1–C2": 2.06, "C6–C8": 1.44, "C8–C10": 1.47, "C10–C12": 1.43, "C6–C14": 1.46, "C12–C14": 1.48}, "bader_charge_e": -0.43, "bader_charges_e": {"Ru1": 0.16, "C2": -0.27, "C6": -0.12, "C8": -0.12, "C10": -0.13, "C12": -0.12, "C14": -0.13}, "work_function_eV": {"clean": 5.3, "with_it": 4.36}, "d_band_centre_of_the_bonded_atoms_when_clean_eV": -1.46, "largest_move_of_a_slab_atom_Å": 0.17, "wavenumbers_cm-1": "87i 64 68 77 101 104 115 159 183 261 279 355 452 554 568 571 589 716 737 747 749 761 852 869 915 938 981 1018 1026 1095 1212 1255 1285 1325 1342 1343 1371 2861 2980 3019 3027 3041 3072 3084 3096", "structure_Å": "Ru1 0.00 0.00 1.81; C2 1.04 0.60 3.48; H3 0.38 0.23 4.29; H4 1.13 1.69 3.55; H5 2.03 0.13 3.54; C6 -3.87 -2.75 2.13; H7 -4.79 -2.24 2.44; C8 -3.70 -4.18 2.17; H9 -4.44 -4.87 2.56; C10 -2.26 -4.45 2.18; H11 -1.84 -5.40 2.53; C12 -1.56 -3.20 2.21; H13 -0.57 -3.08 2.66; C14 -2.55 -2.11 2.17; H15 -2.42 -1.19 2.75; Ru(s) -1.32 0.98 0.06; Ru(s) 0.21 -1.61 0.06; Ru(s) 1.53 0.91 0.09; Ru(s) -3.98 -3.84 0.03; Ru(s) -1.23 -3.83 0.08; Ru(s) -2.57 -1.49 0.06"}}, "doubts": ["Some of these results are doubtful; see the notes after them."], "notes_on_the_results": {"doubts": ["Ru(CH3)(Cp)* has a ring that lies on the slab, and holds its Ru by only one carbon, so it's well on the way to splitting."]}, "run_times": ["a search for a fragment's poses with the learned potential PET-MAD (79 atoms): 588 s on 16 vCPUs (AMD EPYC).", "a search for a step's saddles with the learned potential PET-MAD (79 atoms): 2,358 s on 16 vCPUs (AMD EPYC).", "rev-vdW-DF2 search for a saddle and its ends in our DFT code, with the learned potential PET-MAD choosing the steps (79 atoms): 1,757 s on 16 vCPUs (Intel Xeon).", "rev-vdW-DF2 relaxation of a slab in our DFT code (64 atoms): 29 s on 16 vCPUs (AMD EPYC).", "rev-vdW-DF2 single point on a slab in our DFT code, with a search for lower electronic states, 3 runs (64 to 79 atoms): 18 to 383 s each on 16 vCPUs (AMD EPYC).", "r²SCAN+rVV10 single point on a slab in our DFT code, with a search for lower electronic states, 2 runs (64 to 79 atoms): 115 to 253 s each on 16 vCPUs (AMD EPYC, Intel Xeon).", "optB88-vdW single point on a slab in our DFT code, with a search for lower electronic states, 2 runs (64 to 79 atoms): 35 to 53 s each on 16 vCPUs (AMD EPYC).", "RPBE single point on a slab in our DFT code, with a search for lower electronic states, 2 runs (64 to 79 atoms): 31 to 52 s each on 16 vCPUs (AMD EPYC).", "searches for saddles and their ends with a learned potential, and not DFT (79 atoms): 46 s on one shared H100.", "rev-vdW-DF2 force constants of an adsorbate by finite differences in our DFT code, 3 runs (79 atoms): 553 to 801 s each on 16 vCPUs (AMD EPYC, Intel Xeon)."]}